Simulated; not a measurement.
{"step": "CH3OH* → CH3O* + H*", "covered_by": "F*, 12 in the cell, or 10.8 a nm²", "face": "Mo(321)", "about": "Part of a network of reactions for the thermal atomic layer deposition of Mo on itself. The slab was cut from the crystal at rev-vdW-DF2's lattice (a = 3.149 Å), and is 8.2 Å thick, with its lowest 45% of atoms held. It has narrow (110) terraces, between close-packed steps. In rev-vdW-DF2's tests of this slab with Cl, CO and an adatom, a finer k-mesh than the energies' moved an energy of adsorption by up to 0.02 eV (0.9%), a wider cell (where the site was the same) by 0.010 eV (0.5%), and more held layers by 0.007 eV (0.4%), where the percentages are of those energies' mean size.", "method": "Plane-wave PAW DFT in our DFT code. rev-vdW-DF2 made the structures and vibrations, from starts that learned potentials proposed, and r²SCAN+rVV10, optB88-vdW and RPBE are single points on those structures. optB88-vdW is close kin to rev-vdW-DF2, so their agreement shows little. RPBE has no dispersion, so it binds large fragments too weakly, to the slab and to each other. A star marks what is adsorbed. Energies are electronic, with no zero-point energy unless they say so. PET-MAD ran with D3 dispersion. The slab is Mo66, with its lowest 30 atoms held, in a cell of 1.11 nm² by 25 Å, with a dipole correction. Its k-mesh is 2×2 shifted for structures and 3×3 for energies, which are extrapolated from a Gaussian smearing of 0.2 eV. Each energy had a search for lower electronic states. rev-vdW-DF2's also tested for a magnet, and the other methods have spin only where it found one. In a bond or a structure the slab's atoms are marked (s) and the layer's (l), and z is from the slab's highest atom under the layer alone. Atoms count as bonded within 1.22 times the sum of their covalent radii plus 0.1 Å, and hollows of different stacking aren't told apart. Wavenumbers are with the slab held still, so by the reduced mass the stretch of a bond to one of its atoms is too low, by up to about half where that atom is much the lighter. The layer is held still too, so the stretch of a heavy atom's bond to one of its light atoms can be several times too low. The layer's copies are spectators, and whatever the equation names is added to them. Every structure has that same count, which stay whole on the slab but are arranged anew, and its energy is taken against the layer alone, as its own search arranged it, which needn't be the lowest way. What is added can squeeze the spectators into the rest of a small cell, which can cost more than on a wide face at this coverage. Only a metal atom that is added, bare or in a complex, may bond to spectators, and not if one of its ligands is their like. Any other bond to one counts as another species, and so as another step. Whether such a layer would form, or last at a process's temperature, isn't tested here. Each reactant and product is at its lowest found, in a cell of its own with the whole layer.", "the_layer_alone_in_rev-vdW-DF2": {"copies_by_their_bonds": {"F to 2 Mo": 6, "F to 3 Mo": 6}}, "search": "The learned potential PET-MAD began 18 scans and 40 guesses with the bonds half made, tried tops in 112 further arrangements of the spectators, and refined the lowest. DFT tried 3 of its lowest paths, and a lower one may exist. Moves between sites, of the spectators too, are taken to be faster than the step.", "known_errors": ["Against 15 barriers of small molecules on Ru, Rh, Ir and NiAl, derived from measurements (three are those of functionals that match molecular beams, one of them RPBE), the mean absolute error was 0.41 eV (46% of the mean size) in rev-vdW-DF2, 0.50 (55%) in r²SCAN+rVV10, 0.35 (39%) in optB88-vdW and 0.16 (18%) in RPBE. On average rev-vdW-DF2 put the 7 from the gas 0.56 eV (77%) too low, the 5 splittings on the surface 0.29 eV (31%) too low and the 3 recombinations 0.28 eV (22%) too high. In rev-vdW-DF2, 29 differences between them of over 0.2 eV (0.87 on average) were 58% off, and 86% had the right sign. So rev-vdW-DF2 missed our pass mark (0.2 eV and 25%, with differences under 50% off and 85% right in sign). RPBE met it. Trends between faces are barely tested. No measured case had a halogen, a precursor or a large ligand, or was on Mo or a silicide.", "That check is of clean faces. Among spectators only two values were checked, water's binding among O on Ru and CO's barrier to burning among O on Rh (with 0.44 of a layer, against the measured 0.5), and the mean absolute error was 0.18 eV (20% of the mean size) in rev-vdW-DF2, 0.33 (37%) in r²SCAN+rVV10, 0.18 (21%) in optB88-vdW and 0.27 (30%) in RPBE. These are too few for a pass.", "A lower arrangement may exist. A fragment that is no step's reactant has seldom had such a start.", "Of 161 random states and tops on covered faces, a search twice as long from another seed found one lower by over 0.1 eV for 29 (18%), by 1.12 eV at most, and only a higher one for 25. It found one for 1 of the 2 that had none.", "In 14 random cases with no spin in the narrower cells, VASP's r²SCAN+rVV10 gave the saddles' heights over their two ends within 0.008 eV of this program's on average (1.0% of their mean size), and 0.04 eV at worst."], "outcome": "The top is a saddle that was converged on DFT's forces, with a negative curvature along its mode. DFT relaxations from its two sides gave the structures before and after it. Those could stop at 0.05 eV/Å, so either may be a shelf and no true minimum.", "top_above_the_reactants_eV": {"covered": {"rev-vdW-DF2": 0.57, "r²SCAN+rVV10": 0.58, "optB88-vdW": 0.64, "RPBE": 0.78, "range": "0.21 eV, 33% of their mean size (0.07 eV without RPBE)"}, "clean": {"rev-vdW-DF2": 0.3, "r²SCAN+rVV10": 0.37, "optB88-vdW": 0.32, "RPBE": 0.43}}, "top_above_the_free_molecule_eV": {"covered": {"rev-vdW-DF2": -0.07, "r²SCAN+rVV10": -0.15, "optB88-vdW": -0.08, "RPBE": 0.92, "range": "1.07 eV, 351% of their mean size (0.08 eV without RPBE)", "signs": "differ, but only by RPBE's"}, "clean": {"rev-vdW-DF2": -0.74, "r²SCAN+rVV10": -0.83, "optB88-vdW": -0.73, "RPBE": -0.03}}, "top_above_the_products_eV": {"covered": {"rev-vdW-DF2": 1.44, "r²SCAN+rVV10": 1.61, "optB88-vdW": 1.45, "RPBE": 1.25, "range": "0.36 eV, 25% of their mean size (0.17 eV without RPBE)"}, "clean": {"rev-vdW-DF2": 2.03, "r²SCAN+rVV10": 2.23, "optB88-vdW": 2.09, "RPBE": 2.12}}, "reaction_energy_eV": {"covered": {"rev-vdW-DF2": -0.87, "r²SCAN+rVV10": -1.03, "optB88-vdW": -0.82, "RPBE": -0.47, "range": "0.56 eV, 70% of their mean size (0.21 eV without RPBE)", "signs": "agree"}, "clean": {"rev-vdW-DF2": -1.73, "r²SCAN+rVV10": -1.87, "optB88-vdW": -1.78, "RPBE": -1.7}}, "rise_of_the_top_from_the_clean_face_eV": {"rev-vdW-DF2": 0.67, "r²SCAN+rVV10": 0.68, "optB88-vdW": 0.66, "RPBE": 0.94, "range": "0.28 eV, 38% of their mean size (0.02 eV without RPBE)", "signs": "agree"}, "rates": {"about": "By transition-state theory, at kT/h over the highest in free energy of the top and the two sides, with no tunnelling, diffusion or count of equivalent paths. Where two fragments meet, a constant is per site, and is to be multiplied by both coverages. The adsorbate's atoms vibrate harmonically on a rigid slab, with imaginary modes and those under 50 cm⁻¹ raised to that, which understates the entropy of what is loosely bound. They leave out the layer's own vibrations and the entropy of its arrangements.", "°C": [200, 300, 400], "forward": {"rev-vdW-DF2_zero_point_change_to_the_top_eV": -0.22, "rev-vdW-DF2_prefactor_over_the_top_at_300_°C_per_s": "1.6e+13", "log10_rate_constant_per_s": {"rev-vdW-DF2": [9.3, 10.1, 10.6], "r²SCAN+rVV10": [9.2, 10.0, 10.5], "optB88-vdW": [8.6, 9.5, 10.1], "RPBE": [7.1, 8.3, 9.1], "range": [2.2, 1.8, 1.5], "range_without_RPBE": [0.7, 0.6, 0.5]}}, "backward": {"rev-vdW-DF2_zero_point_change_to_the_top_eV": -0.1, "rev-vdW-DF2_prefactor_over_the_top_at_300_°C_per_s": "7.2e+13", "log10_rate_constant_per_s": {"rev-vdW-DF2": [-0.6, 2.0, 3.9], "r²SCAN+rVV10": [-2.4, 0.5, 2.6], "optB88-vdW": [-0.7, 1.9, 3.8], "RPBE": [1.5, 3.8, 5.4], "range": [3.9, 3.3, 2.8], "range_without_RPBE": [1.8, 1.5, 1.3]}}, "from_the_gas": {"about": "Of an ideal gas that is trapped at every collision, and then either leaves or takes this step, on 15 sites a nm². It assumes a free way to where the path begins, which may be a ready hole in the layer, so the real chance may be orders of magnitude lower.", "collisions_per_site_and_s_at_10_Pa": [14000.0, 13000.0, 12000.0], "log10_chance_per_collision_if_the_way_in_is_free": {"rev-vdW-DF2": [-2.0, -2.2, -2.4], "r²SCAN+rVV10": [-1.2, -1.6, -1.8], "optB88-vdW": [-1.9, -2.2, -2.3], "RPBE": [-12.5, -10.9, -9.7], "range": [11.3, 9.3, 7.9], "range_without_RPBE": [0.8, 0.6, 0.6]}}}, "in_rev-vdW-DF2": {"apart": {"CH3OH*": "O to 2 Mo", "CH3O*": "O to 3 Mo", "H*": "H to 3 Mo"}, "along_the_path": {"before": {"eV_against_the_top_on_the_structures_mesh": -0.45, "parting_O5–H6_Å": 0.99, "bonded": "O to 2 Mo"}, "top": {"eV_against_the_top_on_the_structures_mesh": 0.0, "parting_O5–H6_Å": 1.29, "bonded": "O to 2 Mo; H to 1 Mo"}, "after": {"eV_against_the_top_on_the_structures_mesh": -1.44, "parting_O5–H6_Å": 2.2, "bonded": "O to 3 Mo; H to 3 Mo"}}, "at_the_top": {"bonds_to_the_slab_Å": {"O5–Mo(s)": [2.23, 2.24], "H6–Mo(s)": [2.05]}, "own_bonds_Å": {"C1–H2": 1.1, "C1–H3": 1.1, "C1–H4": 1.1, "C1–O5": 1.46}, "bader_charge_e": -0.32, "bader_charges_e": {"C1": 0.4, "H2": 0.06, "H3": 0.05, "H4": 0.06, "O5": -1.05, "H6": 0.15}, "work_function_eV": {"the_layer_alone": 5.55, "with_it": 5.25}, "wavenumbers_cm-1": "1335i 92 116 134 219 319 341 693 888 1099 1123 1220 1403 1426 1432 2954 3046 3053", "to_the_nearest_spectators_Å": ["H6–F(l) 2.51", "O5–F(l) 2.69", "H3–F(l) 2.70"], "structure_Å": "C1 0.00 0.00 2.07; H2 0.43 -0.93 2.48; H3 0.61 0.87 2.36; H4 -1.04 0.12 2.40; O5 0.01 -0.09 0.61; H6 -0.40 -1.21 0.12; Mo(s) 1.70 -0.21 -0.86; Mo(s) -0.27 1.58 -0.83; Mo(s) -1.33 -0.96 -1.70; F(l) -2.10 -2.34 1.57; F(l) 1.90 -1.98 0.29; F(l) 1.86 3.10 1.53"}}, "notes": ["In RPBE the reactant lies above the free molecule at this structure, so barriers and rates from that state mean little there."], "doubts": ["The barrier to getting through the layer from the gas has no estimate here, and may be what limits this step."], "run_times": ["a search for a fragment's layers with the learned potential PET-MAD (92 atoms): 2,393 s on 16 vCPUs (AMD EPYC).", "anneals by molecular dynamics, and relaxations with a learned potential, and not DFT (78 atoms): 131 s on one shared H100.", "relaxations with a learned potential, and not DFT (78 atoms): 2 s on one shared H100.", "rev-vdW-DF2 relaxation of a slab in our DFT code, 4 runs (78 atoms): 88 to 220 s each on 16 vCPUs (AMD EPYC).", "rev-vdW-DF2 single point on a slab in our DFT code, with a search for lower electronic states, 3 runs (78 to 84 atoms): 23 to 551 s each on 16 vCPUs (AMD EPYC).", "a search for a fragment's poses with the learned potential PET-MAD (72 atoms): 202 s on 16 vCPUs (Intel Xeon).", "a search for a step's saddles with the learned potential PET-MAD, 2 runs (72 to 84 atoms): 1,617 to 1,815 s each on 16 vCPUs (Intel Xeon).", "a search for a fragment's poses among spectators with the learned potential PET-MAD (84 atoms): 453 s on 16 vCPUs (AMD EPYC).", "rev-vdW-DF2 search for a saddle and its ends in our DFT code, with the learned potential PET-MAD choosing the steps (84 atoms): 1,086 s on 16 vCPUs (AMD EPYC).", "r²SCAN+rVV10 single point on a slab in our DFT code, with a search for lower electronic states, 2 runs (78 to 84 atoms): 198 to 249 s each on 16 vCPUs (AMD EPYC).", "optB88-vdW single point on a slab in our DFT code, with a search for lower electronic states, 2 runs (78 to 84 atoms): 67 to 85 s each on 16 vCPUs (AMD EPYC).", "RPBE single point on a slab in our DFT code, with a search for lower electronic states, 2 runs (78 to 84 atoms): 56 to 59 s each on 16 vCPUs (AMD EPYC).", "rev-vdW-DF2 force constants of an adsorbate by finite differences in our DFT code (84 atoms): 554 s on 16 vCPUs (AMD EPYC)."]}